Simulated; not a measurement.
{"formula": "NdVO4", "space_group": "I4_1/amd", "property": "the electronic and static permittivities, Born charges and optical vibrations at Γ", "method": {"name": "the dielectric response, starting from the crystal as relaxed in PBE", "program": "our DFT code", "run_in": "PBE", "as_run": ["Our DFT code calculated the response to a field and the vibrations at Γ by perturbation theory in PBE, for the relaxed crystal."], "by_quantity": ["birefringence: PBE, of the electrons alone, at long wavelengths; in size", "refractive index: PBE, of the electrons alone, at long wavelengths"], "in_general": "Perturbation theory gives the electronic permittivity and, except in most magnets, the Born charges. Where it can't take the ground state's functional, another stands in. Harmonic vibrations give the ions' part. Against measurements, r²SCAN's electronic permittivity was typically 5% off (HSE06's 2%), at worst 31% high or 66% low, and the top frequency 3%. Across 120 crystals, r²SCAN's static permittivity was typically 4% off below 20, and 21% above. Our DFT code gives the electrons' response and force constants. A repeat uses VASP. Our own scripts take slopes where runs give only forces or Berry phases, impose symmetry and sum rules, find the modes, and apply Gonze and Lee's formulas.", "caveats": ["Our PAW files hold the 4f electrons of Nd in the core, as those of a trivalent ion, so its 4f moments and levels are left out unless a method treats that shell by name."]}, "notes": ["Our DFT code calculated the response to a field and the vibrations at Γ by perturbation theory in PBE, for the relaxed crystal."], "values": {"electronic_permittivity": 4.14, "static_permittivity": 11.7, "refractive_index": 2.035, "birefringence": 0.226, "lowest_optical_vibration_at_Γ_in_cm⁻¹": 94, "highest_vibration_at_Γ_without_the_longitudinal_shift_in_cm⁻¹": 862, "highest_vibration_at_Γ_with_the_longitudinal_shift_in_cm⁻¹": 915}, "structure": {"origin_choice": 2, "cell": {"a": 7.426, "c": 6.463}, "sites": [["Nd", "4a", 0, 0.75, 0.125], ["V", "4b", 0, 0.25, 0.375], ["O", "16h", 0, 0.0709, 0.2058]], "relaxed_in": "PBE", "starting_structure": "a measured one from the Crystallography Open Database"}, "notes_on_the_results": {"notes": ["Electronic permittivity ε∞, with the ions held: 3.83 in the plane of a and b and 4.77 along c, with a mean of 4.14. Well below the gap and above the vibrations, the mean gives a refractive index of 2.035, and the birefringence is 0.226, with the higher index for a field along c.", "Born charges in e, as means over directions: Nd +4.52 (principal values +4.21, +4.21 and +5.15), V +3.70 (principal values +3.20, +3.20 and +4.70), O −2.06 (principal values −3.92, −1.51 and −0.74).", "Static permittivity, with the ions free and the cell held: 10.2 in the plane of a and b and 14.8 along c, with a mean of 11.7. Of the 7.60 that the ions add to the mean, 2.92 comes from the vibration at 158 cm⁻¹ (kinetic energy 38% Nd, 35% O and 27% V), 2.78 from that at 212 cm⁻¹ (46% O, 42% Nd and 12% V) and 0.90 from that at 756 cm⁻¹ (66% O and 34% V). The polar vibrations' mean frequency, weighted by what each adds and taken over inverse squares, is 201 cm⁻¹.", "Optical vibrations at Γ, without the longitudinal shift, run from 94 to 862 cm⁻¹, and number 33. The lowest one's kinetic energy is 100% O, and the highest one's 100% O. With the field that a long polar wave brings, the highest frequency in any direction is 915 cm⁻¹, and that vibration's kinetic energy is 66% O and 34% V."]}, "run_times": {"this_calculation": ["Our DFT code, PBE DFPT Γ-point phonons, permittivity and Born charges with their ground state (12 atoms, 5×5×5 k-mesh): 89 s on 16 vCPUs (Intel Xeon)."]}}